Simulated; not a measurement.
{"what": "The passage of one Co atom through monolayer h-BN with a single B vacancy, at 2% biaxial tension.", "series": ["Metals through monolayer h-BN with a single B vacancy, at 2% biaxial tension (the metal changes)", "Co through monolayer h-BN with a single B vacancy, under biaxial tension (the strain changes)"], "method": "Plane-wave PAW DFT in our DFT code, with a smooth cutoff about 510 eV, Gaussian smearing of 0.01 eV, a dipole correction and a search for lower electronic states at each minimum and top. Structures, and every value that names no other method, are from r²SCAN+rVV10 on Γ alone, at its own lattice constant. The values of HSE06+rVV10, rev-vdW-DF2, RPBE are single points at those structures, and not their own minima or saddles. HSE06's rVV10 has our DFT code's own fitted damping. RPBE has no dispersion. The periodic cell is neutral, with one guest, and the sheet free-standing, with no substrate, metal film or field. Energies are static, with no zero-point or thermal terms, and with collinear spin and no spin–orbit coupling.", "search": "The learned potential PET-MAD-S 1.6 proposed the structures: it dropped the atom on up to ten spots of each face (or of one, where they're alike) and put it at 16 random places in the sheet, all within 2.3 Å of the defect's middle, and relaxed 7 ways through, of which 1 had its minima relaxed in DFT. The minima and tops given here were then relaxed in r²SCAN+rVV10, with every atom free and the cell fixed, the tops by a climbing elastic band. The atom was also dropped into the widest channel in r²SCAN+rVV10 itself. The path is the lowest over all those hops, which may be joined through copies by symmetry. Hops that looked far lower than the highest weren't climbed. No path was tried on which the atom stays behind in place of one of the sheet's, so a lower route may exist.", "lab_check": "The barriers are unchecked, as we found no measured one for a metal's passage through a known opening. Against related measurements, mostly on supported sheets or bulk crystals, r²SCAN+rVV10 missed two of our marks. Taking a top under the free atom's energy plus 0.3 eV as passable, it gave 4 of 5 reported outcomes (3 of them inferred with DFT's help), but not the only one that was blocked, Au at bilayer silica. For K on graphene it gave a binding 46% (0.46 eV) stronger, and a height just over 7% lower, than those on graphite, against marks of 25% and 7%. It met our marks on 6 bond lengths in graphene's holes (1.2% off on average; 4 are EXAFS fits of N-doped carbon powders) and on adatoms' sites and magnetism (5 of 6 right, but not Co's site).", "known_errors": "The search can miss a lower path or minimum. A second one, with other random starts and twice the effort, moved 5 of 58 random cases' barriers by over 0.1 eV: one down by 0.4 eV (53%), and four up by 8 to 14%. Another learned potential led DFT to a barrier over 0.1 eV lower in 2 of 27 (by 4 to 5%), and to such a deeper minimum in 1 of 28 (by 7% of its binding). Cells about twice as large moved 10 barriers by 0.05 eV on average (1.5% of their mean, but 45% of the smallest), and their binding energies by up to 7%, though the cases that depend most on the k-mesh weren't among them. In 4 cases VASP, on the same structures, differed by up to 0.02 eV in the barrier (at most 8%) and up to 0.13 eV in the binding energy (29% of that one).", "definitions": "A minimum counts if the guest has pulled none of the sheet's atoms from its place and lies within 3.1 Å of the defect's axis, or else only where no other was found. A landing is the lowest such one that an atom dropped from that side relaxed into, which can lie within the sheet, or at which the proposed paths stopped at over 0.5 Å from the middle on that side, if the way from there has the same top. A barrier is the path's top over that landing, so it leaves out the energy to get away again afterwards. The binding energy is the free atom's and the empty sheet's, less that of the deepest minimum that counts, which needn't lie on the path. A height is over the sheet's middle plane, as that lies about the atom. The solid metal is hcp Co.", "empty_sheet": {"cell": "N36B35", "unstrained_lattice_constant_A": 2.499, "faces_are_alike": true, "widest_straight_channel_radius_to_the_nuclei_A": 1.67, "buckling_A": 0.0, "cell_moment_muB": {"r²SCAN+rVV10": 1.0, "HSE06+rVV10": 1.0, "rev-vdW-DF2": 1.0, "RPBE": 1.0}, "highest_filled_and_lowest_empty_level_from_the_upper_vacuum_eV": {"r²SCAN+rVV10": [-6.12, -4.8], "HSE06+rVV10": [-6.67, -4.45]}, "about": "This is the lowest form that was found from starts near the plain cut. One whose atoms have hopped to other sites could be lower.", "largest_move_as_the_opening_relaxed_A": 0.23}, "free_atom_moment_muB": {"r²SCAN+rVV10": 3.0, "HSE06+rVV10": 3.0, "rev-vdW-DF2": 3.0, "RPBE": 3.0}, "outcome": "In r²SCAN+rVV10 the opening holds the atom 7.4 eV more tightly than the perfect sheet does, so getting away costs more than passing.", "energies": {"barrier_from_above_eV": {"r²SCAN+rVV10": 0.13, "HSE06+rVV10": 0.13, "rev-vdW-DF2": 0.55, "RPBE": 0.55}, "binding_energy_eV": {"r²SCAN+rVV10": 8.26, "HSE06+rVV10": 7.91, "rev-vdW-DF2": 8.55, "RPBE": 7.5}, "top_over_the_free_atom_eV": {"r²SCAN+rVV10": -8.13, "HSE06+rVV10": -7.78, "rev-vdW-DF2": -8.01, "RPBE": -6.95}, "deepest_minimum_over_the_solid_metal_eV": {"r²SCAN+rVV10": -3.36}, "top_over_the_solid_metal_eV": {"r²SCAN+rVV10": -3.23}, "deepest_minimum_over_an_adatom_on_the_perfect_sheet_eV": {"r²SCAN+rVV10": -7.43, "HSE06+rVV10": -7.59, "rev-vdW-DF2": -7.93, "RPBE": -7.42}, "top_over_an_adatom_on_the_perfect_sheet_eV": {"r²SCAN+rVV10": -7.29, "HSE06+rVV10": -7.46, "rev-vdW-DF2": -7.38, "RPBE": -6.87}}, "agreement": {"barrier_from_above": "The 4 functionals span 0.42 eV (323% of r²SCAN+rVV10's value), and agree on the sign.", "binding_energy": "The 4 functionals span 1.05 eV (13% of r²SCAN+rVV10's value), and agree on the sign.", "top_over_the_free_atom": "The 4 functionals span 1.18 eV (15% of r²SCAN+rVV10's value), and agree on the sign."}, "landing_from_above": {"height_A": 0.6, "nearest_neighbours_A": {"N": [1.77, 1.77, 1.77]}, "guest_hirshfeld_moment_muB": 2.83, "guest_bader_charge_e": 1.29, "largest_move_of_a_sheet_atom_A": 0.31, "cell_moment_muB": {"r²SCAN+rVV10": 4.0, "HSE06+rVV10": 4.0, "rev-vdW-DF2": 0.0, "RPBE": 0.0}, "highest_filled_and_lowest_empty_level_from_the_upper_vacuum_eV": {"r²SCAN+rVV10": [-5.61, -4.08], "HSE06+rVV10": [-6.51, -3.29]}}, "top_of_the_path": {"height_A": -0.0, "nearest_neighbours_A": {"N": [1.74, 1.74, 1.74]}, "guest_hirshfeld_moment_muB": 2.79, "guest_bader_charge_e": 1.28, "largest_move_of_a_sheet_atom_A": 0.1, "cell_moment_muB": {"r²SCAN+rVV10": 4.0, "HSE06+rVV10": 4.0, "rev-vdW-DF2": 4.0, "RPBE": 4.0}, "highest_filled_and_lowest_empty_level_from_the_upper_vacuum_eV": {"r²SCAN+rVV10": [-5.65, -3.92], "HSE06+rVV10": [-6.62, -3.24]}, "energy_of_bending_the_sheet_alone_eV": 0.41}, "path": {"about": "From above to below, in r²SCAN+rVV10. Energies count from the landing from above, and the images' include the smearing's entropy.", "steps": [{"minimum_eV": 0.0, "height_A": 0.6, "nearest_neighbours_A": {"N": [1.77, 1.77, 1.77]}}, {"hop": "climbed", "top_eV": 0.13, "images_height_A": [0.6, 0.49, -0.0, -0.48, -0.6], "images_eV": [0.0, 0.04, 0.13, 0.04, 0.0], "images_cell_moment_muB": [4.0, 4.0, 4.0, 4.0, 4.0]}, {"minimum_eV": 0.0, "height_A": -0.6, "nearest_neighbours_A": {"N": [1.77, 1.77, 1.77]}}], "crosses_this_far_from_the_axis_A": 0.0}, "structures": {"about": "Cartesian positions in Å, from r²SCAN+rVV10, of the guest and of 24 of the sheet's atoms about its way.", "cell": [[15.296, 0.0, 0.0], [-7.648, 13.247, 0.0], [0.0, 0.0, 14.0]], "empty": ["N 1.46 -0.86 0.00", "B -1.32 2.24 0.00", "N -0.01 1.70 0.00", "N -1.29 3.72 0.00", "B 1.28 -2.26 0.00", "N 2.58 -2.98 0.00", "B 2.58 0.01 0.00", "N 3.86 -0.75 0.00", "B 1.30 2.23 0.00", "N 2.56 1.48 0.00", "B 0.00 4.44 0.00", "N 1.28 3.71 0.00", "B 3.84 -2.22 0.00", "B 3.83 2.21 0.00", "N -3.85 -0.74 0.00", "B -3.83 -2.21 0.00", "N -2.57 -2.96 0.00", "B -2.58 0.03 0.00", "N -1.45 -0.84 0.00", "B -3.84 2.22 0.00", "N -2.57 1.49 0.00", "B 0.00 -4.44 0.00", "B -1.27 -2.25 0.00", "N 0.00 -2.97 0.00"], "landing_from_above": ["Co 0.00 0.00 0.76", "N 1.48 -0.86 0.30", "B -1.30 2.29 0.13", "N 0.00 1.71 0.31", "N -1.30 3.74 0.00", "B 1.33 -2.27 0.13", "N 2.59 -2.99 0.00", "B 2.63 -0.01 0.13", "N 3.89 -0.75 -0.01", "B 1.30 2.29 0.13", "N 2.56 1.48 0.10", "B 0.00 4.45 -0.02", "N 1.30 3.74 -0.01", "B 3.85 -2.22 -0.02", "B 3.83 2.21 0.01", "N -3.89 -0.75 0.00", "B -3.85 -2.22 -0.01", "N -2.59 -2.99 0.00", "B -2.63 -0.01 0.13", "N -1.48 -0.86 0.30", "B -3.83 2.21 0.02", "N -2.56 1.48 0.10", "B 0.00 -4.43 0.02", "B -1.33 -2.27 0.13", "N 0.00 -2.96 0.10"], "top_of_the_path": ["Co 0.00 0.00 0.00", "N 1.51 -0.87 -0.08", "B -1.31 2.31 0.04", "N 0.00 1.74 0.07", "N -1.30 3.75 0.01", "B 1.34 -2.29 -0.04", "N 2.60 -3.01 -0.01", "B 2.65 -0.01 -0.03", "N 3.90 -0.75 -0.01", "B 1.31 2.31 0.02", "N 2.57 1.48 0.00", "B 0.00 4.46 0.01", "N 1.30 3.75 0.00", "B 3.86 -2.23 -0.01", "B 3.84 2.22 0.00", "N -3.90 -0.75 0.01", "B -3.86 -2.23 0.00", "N -2.60 -3.01 -0.01", "B -2.65 -0.01 0.02", "N -1.51 -0.87 0.01", "B -3.84 2.22 0.02", "N -2.57 1.48 0.03", "B 0.00 -4.43 -0.01", "B -1.34 -2.29 -0.01", "N 0.00 -2.97 -0.02"]}, "run_times": ["relaxation with r²SCAN+rVV10 in our DFT code (2 atoms): 4 s on 8 vCPUs (AMD EPYC).", "starting structures, relaxed by the learned potential PET-MAD-S 1.6 (71 atoms): 70 s on 4 vCPUs (AMD EPYC).", "r²SCAN+rVV10 relaxations in our DFT code, with searches for lower electronic states, 17 runs (71 to 72 atoms): 77 to 482 s each on 16 vCPUs (AMD EPYC, Intel Xeon).", "a search for resting places and paths, by the learned potential PET-MAD-S 1.6 (72 atoms): 278 s on 8 vCPUs (AMD EPYC).", "r²SCAN+rVV10 climbing elastic band in our DFT code, with a search for lower electronic states at its top, 2 runs (72 atoms): 434 to 483 s each on 16 vCPUs (AMD EPYC).", "single points in our DFT code, with searches for lower electronic states, by r²SCAN+rVV10, rev-vdW-DF2, RPBE, 4 runs (1 to 72 atoms): 166 to 281 s each on 16 vCPUs (AMD EPYC, Intel Xeon).", "HSE06+rVV10 single point in our DFT code, started from r²SCAN+rVV10's, with searches for lower electronic states, 4 runs (1 to 72 atoms): 19 to 36 s each on one H200.", "single points in our DFT code, with searches for lower electronic states, by r²SCAN+rVV10 (71 atoms): 78 s on 16 vCPUs (AMD EPYC).", "r²SCAN+rVV10 relaxation of the solid metal in our DFT code (2 atoms): 12 s on 8 vCPUs (AMD EPYC)."]}